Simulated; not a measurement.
{"formula": "Sm3Ru", "space_group": "Pnma", "property": "surface energy and work function", "of": {"face": "(1 0 0)", "termination": "2 Sm, with Ru at 0.48 Å beneath it as cut"}, "method": {"name": "r²SCAN on a slab", "program": "our DFT code", "known_error": "In our r²SCAN tests, work functions were 0.2 eV too low on average and up to 0.7 (37 faces of 16 crystals), and five elements' mean surface energies within 21% of measurement; compounds' are untested."}, "notes": ["The surface stress is rough: in our test on one face of a metal, it went from 0.8 to 1.9 N/m with the mesh and the thickness.", "The cut breaks 26.1 Sm–Sm (3.64 to 3.81 Å) and 9.8 Sm–Ru (2.76 to 2.98 Å) bonds per nm², for the two new faces together.", "The slab is bare and stoichiometric. A learned potential (PET-OMat) chose its cut and starting positions, from which r²SCAN relaxed it. A reconstruction may have been missed, and no other thickness was tried.", "The remaining notes are on the crystal's structure and ground state.", "Sm is calculated as trivalent, with its 4f electrons held in the core, so their moment and levels are left out. Its PAW file is pslibrary's, regenerated with an added f projector that was set by agreement with VASP."], "caution": "Some of these results are doubtful; see the notes after them.", "structure": {"cell": {"a": 7.336, "b": 9.494, "c": 6.463}, "sites": [["Sm", "4c", 0.0468, 0.25, 0.1394], ["Sm", "8d", 0.1758, 0.0675, 0.6727], ["Ru", "4c", 0.389, 0.25, 0.9603]], "relaxed_in": "r²SCAN", "starting_structure": "a calculated one from the Materials Project", "slab": {"atoms": 32, "thickness_A": 14.7, "surface_cell": {"a": 6.46, "b": 9.49, "gamma": 90.0}}}, "values": {"surface_energy_J_per_m2": 1.05, "work_function_eV": 2.71, "tensile_surface_stress_averaged_over_directions_N_per_m": 1.5, "outer_atoms_move_out_from_slab_middle_A": {"Sm": -0.31}}, "ground_state": {"method": "r²SCAN", "program": "our DFT code", "energy_above_hull_meV_per_atom": 0, "magnetic_order_without_4f_moments": "none"}, "notes_on_the_results": {"notes": ["Relaxing moves Ru atoms by up to 1.9 Å, so the values are of a face that has rearranged, and may no longer end as it was cut."]}, "run_times": {"this_property": ["The learned potential PET-OMat, first guess at the structure, which DFT may not use (16 atoms): 14 s on 4 vCPUs (Intel Xeon).", "The learned potential PET-OMat, screening and relaxations of candidate slabs, 3 runs (at most 112 atoms): from 78 s (1 face) to 3.4 min (14 faces) on 16 vCPUs (AMD EPYC), summing to 6.4 min.", "Our DFT code, r²SCAN relaxation in a fixed cell, 3 runs (32 atoms, cell with vacuum): from 71 s (20 k-points, 6 steps) to 2.5 min (24 k-points, 7 steps) on 16 vCPUs (Intel Xeon), summing to 5.1 min.", "Our DFT code, r²SCAN single point, 6 runs: from 68 s (32 atoms, 48 k-points, cell with vacuum) to 2.0 min (32 atoms, 54 k-points, cell with vacuum) on 16 vCPUs (Intel Xeon), summing to 8.8 min.", "Together these used 5.4 vCPU-hours.", "These runs were for 3 cuts of its faces together."]}}